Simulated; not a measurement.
{"formula": "IrPd8", "space_group": "I4/mmm", "property": "magnetic moments under pressure", "method": {"name": "r²SCAN, from cells of slightly less and more volume with the shape and atoms relaxed, at 0 K", "program": "dft", "known_error": "In our tests of r²SCAN on three strongly magnetic metals, the net moment's fall with pressure was within 12% of the measured one in two of them, but three times too small in YFe₂, and in 29 crystals whose d ln m/d ln V was 1 or more, another meta-GGA found no magnetic order in half, and typically differed by a factor of two in the rest."}, "notes": ["The values leave out spin–orbit coupling.", "The remaining notes are on the crystal's structure and ground state.", "The magnetic orders were compared without spin–orbit coupling, which is strong on Ir, and can change which is lowest.", "r²SCAN can give a metal moments that are too large, or that the real one lacks, and can choose the wrong order."], "structure": {"cell": {"a": 8.304, "c": 3.893}, "sites": [["Ir", "2a", 0, 0, 0], ["Pd", "8h", 0.3361, 0.3361, 0], ["Pd", "8i", 0.3315, 0, 0]], "relaxed_in": "r²SCAN", "starting_structure": "a guess, made by putting other elements into a known structure and scaling its cell"}, "values": {"log_moment_slope_with_log_volume": 1.7, "hydrostatic_bulk_modulus_GPa": 193}, "ground_state": {"method": "r²SCAN", "program": "dft", "energy_above_hull_meV_per_atom": 63, "magnetic_order": "ferromagnetic"}, "notes_on_the_results": {"notes": ["With 2% less and more volume (steps of 0.02 in ln V), and the shape and atoms relaxed, in the same magnetic order, the pressure changes by +4.07 and −3.64 GPa, which is a bulk modulus of 193 GPa. Each 1% of volume changes a by 0.33% and c by 0.33%.", "The integral of the spin density's size, which is 0.55 μB per atom, changes by −3.58% when squeezed and by +3.24% when stretched, so d ln m/d ln V is 1.70. The net moment changes by −0.148 and +0.133 μB per formula unit."]}, "run_times": {"this_property": ["r²SCAN relaxation in a fixed cell, 5 runs (9 atoms, 648 k-points, spin-polarised): from 12 s (3 steps) to 30 s (1 step) on 16 vCPUs, summing to 86 s."]}}